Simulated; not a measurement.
{"formula": "Hf2Cr3Si", "space_group": "R-3m", "property": "magnetic ordering temperature, exchange couplings and magnons", "method": {"name": "r²SCAN linear response, with a classical Monte Carlo", "program": "The DFT code and UppASD 6.0.2"}, "notes": ["The spins are turned slightly, with all the electrons free to relax, and the energy is mapped on E = −Σ J e·e over pairs of unit vectors, so a positive J favours parallel spins.", "The model leaves out anisotropy, which can hold a collinear order against a small gain.", "The Curie–Weiss temperature is much rougher than an ordering temperature, and can have the wrong sign where couplings compete.", "A coupling's neighbours are the number of such pairs that an atom of its first site has, on average.", "The values leave out spin–orbit coupling.", "The remaining notes are on the crystal's structure and ground state.", "r²SCAN puts the magnetic metals Cr, Fe and Co too low in energy beside many of their compounds, so one that has been made can seem unstable, most of all where that element is among its competing phases.", "r²SCAN can give a metal moments that are too large, or that the real one lacks, and can choose the wrong order."], "caution": "Some of these results are doubtful; see the notes after them.", "values": {"neel_temperature_K": null, "mean_field_temperature_K": null, "curie_weiss_temperature_K": -538, "model_keeps_the_order": false, "magnon_bandwidth_meV": null, "mean_spins_with_what_they_induce_μB": {"Cr": 0.76}, "chief_couplings": [{"pair": "Cr–Cr", "distance_Å": 2.49, "neighbours": 2.67, "spins": "opposed", "J_meV": -55.7}, {"pair": "Cr–Cr", "distance_Å": 2.49, "neighbours": 1.33, "spins": "parallel", "J_meV": -32.9}, {"pair": "Cr–Cr", "distance_Å": 4.31, "neighbours": 2.67, "spins": "opposed", "J_meV": -6.7}, {"pair": "Cr–Cr", "distance_Å": 4.31, "neighbours": 1.33, "spins": "parallel", "J_meV": -3.6}, {"pair": "Cr–Cr", "distance_Å": 4.4, "neighbours": 2.67, "spins": "parallel", "J_meV": 1.9}, {"pair": "Cr–Cr", "distance_Å": 4.4, "neighbours": 1.33, "spins": "opposed", "J_meV": -0.8}, {"pair": "Cr–Cr", "distance_Å": 4.97, "neighbours": 6, "spins": "parallel", "J_meV": {"from": -4.2, "to": 6.2}}, {"pair": "Cr–Cr", "distance_Å": 5.06, "neighbours": 6, "spins": "opposed", "J_meV": {"from": -2.0, "to": 5.1}}, {"pair": "Cr–Cr", "distance_Å": 5.63, "neighbours": 2.67, "spins": "parallel", "J_meV": 1.6}, {"pair": "Cr–Cr", "distance_Å": 5.63, "neighbours": 2.67, "spins": "parallel", "J_meV": 1.0}, {"pair": "Cr–Cr", "distance_Å": 5.63, "neighbours": 2.67, "spins": "opposed", "J_meV": 0.5}, {"pair": "Cr–Cr", "distance_Å": 7.09, "neighbours": 0.667, "spins": "opposed", "J_meV": 4.7}, {"pair": "Cr–Cr", "distance_Å": 7.09, "neighbours": 2.67, "spins": "opposed", "J_meV": 2.3}, {"pair": "Cr–Cr", "distance_Å": 7.09, "neighbours": 2.67, "spins": "opposed", "J_meV": 0.7}]}, "structure": {"cell": {"a": 4.974, "c": 12.483}, "sites": [["Hf", "6c", 0, 0, 0.3781], ["Cr", "9d", 0.5, 0, 0.5], ["Si", "3a", 0, 0, 0]], "relaxed_in": "r²SCAN", "starting_structure": "a calculated one from the Alexandria database"}, "ground_state": {"method": "r²SCAN", "program": "dft", "energy_above_hull_meV_per_atom": 202, "magnetic_order": "antiferromagnetic", "kind_of_order_is_decided_in_this_method": null}, "notes_on_the_results": {"notes": ["The state that began with all its spins parallel has lost its moments, and lies 4.5 meV per spin above this order in r²SCAN, which is far less than parallel spins do in the model. So its spins don't follow the model, and none of these values can be relied on.", "In this calculation it is a metal.", "All of one atom's couplings add up to: Cr +122 meV. In such a sum each counts as positive where it favours this order. The model fades them out between 12 and 24 Å, and each sum is of the faded ones, though the chief couplings are given whole. Pairs that the crystal's symmetry relates have different couplings in this order, which no Heisenberg model on a rigid lattice would give. One cause may be that the order strains the cell, so that the pairs' lengths differ from those listed by up to 0.02 Å. The couplings are therefore averaged, and then add up to: Cr +67.9 meV. In the model, parallel spins lie 118 meV per spin above this order, with the structure held.", "Cooled in UppASD, the model ends in a spiral or canted state, 24 meV per spin below this order. That gain is 41.0% of the cooled state's energy. In that state the Cr–Cr pairs at 2.49 Å that are parallel in this order have a mean cosine of −0.50, and the Cr–Cr pairs at 2.49 Å that are opposed in this order have a mean cosine of −0.50. That is for the averaged couplings. With those that were calculated, a small turn lowers this order's energy markedly, so a canted state or another order may lie lower.", "In a classical Monte Carlo (UppASD) the cooled state orders at 187 K, against 445 K in mean field. Since that state isn't the collinear order that was calculated, neither of its temperatures is given as a value. Couplings from small turns may not hold so far from the calculated order, so they suggest only that turning some spins would lower it. Moments this small change their size as they turn, which the model leaves out, so the temperatures may be wrong by a factor of two or more.", "The response is on a k-mesh of 500 points, with a smearing of 0.1 eV.", "A metal's distant couplings converge slowly. In our test on 142 metals of up to 16 atoms, by the force theorem, a k-mesh 1.5 times as fine, with the couplings faded out by 36 Å, changed the mean-field temperature by a median 1%. It changed those stiffnesses and magnon speeds that we would give as values by a median 3%, and one in ten by over 14%, and it reversed the order's stability against small turns in 9 of the metals.", "The remaining notes are on the crystal's structure and ground state.", "Whether the kind of order is decided isn't given, since it didn't pass our checks.", "Another structure of this formula, one from the Materials Project in space group P6_3/mmc, lies 31 meV per atom below the crystal.", "In its magnetic order, a distortion strains the crystal by up to 0.4%, which is averaged out in the structure that is given."]}, "run_times": {"this_property": ["r²SCAN single point (12 atoms, 96 k-points, spin-polarised, light settings): 18 s on 4 vCPUs (Intel Xeon).", "r²SCAN single point with exchange couplings (12 atoms, 500 k-points, spin-polarised): 32 min on 16 vCPUs (Intel Xeon).", "UppASD, classical Heisenberg Monte Carlo temperature scan with the model's ground state (6 spins and 5,890 couplings per cell, supercells of some thousands of spins): 24 min on 4 vCPUs (AMD EPYC).", "Together these used 10 vCPU-hours."]}}